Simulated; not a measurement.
{"formula": "Ni7Pt", "space_group": "Fm-3m", "property": "relaxed structure and formation energy", "method": {"name": "r²SCAN", "program": "dft", "known_error": "On magnetic metals in our tests, it missed measured formation enthalpies by 0.08 eV per atom and volumes by 2% on average. Its competing phases and elements may have used one too. Put on one zero, their energies agreed within 0.13 meV per atom in nine of ten, but about one magnetic run in fifty ended in another state."}, "notes": ["A learned potential took the relaxation's first steps, and DFT finished it. No distortion of lower symmetry was looked for, except any that an order of spins or orbitals brings, so the crystal may be unstable against one.", "The values with spin–orbit coupling rest on a further run, with no atom moved and the spins started along c. All the others leave it out.", "The hull is built from a list of measured and predicted phases of these elements, in the same method. Most of those were relaxed by a learned potential and then loosely by DFT, which in a few left the potential's cell as it was.", "In our tests the cohesive energies of 22 transition metals missed by 0.4 eV per atom on average, and a compound carries its elements' errors in proportion.", "The states at the Fermi level are averaged over about 0.1 eV.", "A label such as Ni1 counts that element's sites, in the structure's order.", "The formation energy is relative to ferromagnetic fcc Ni and fcc Pt.", "Our list of phases has no other structure of this formula, so none was compared.", "r²SCAN can give a metal moments that are too large, or that the real one lacks, and can choose the wrong order."], "values": {"formation_energy_eV_per_atom": -0.035, "energy_above_hull_meV_per_atom": 10, "cohesive_energy_eV_per_atom": 4.82, "band_gap_eV": 0.0, "states_at_fermi_level_per_eV_per_atom": 1.11, "unenhanced_sommerfeld_coefficient_mJ_per_K2_per_mol_of_atoms": 2.61, "density_g_per_cm3": 11.15, "volume_Å3_per_atom": 11.28, "magnetic_order": "ferromagnetic", "kind_of_order_is_decided_in_this_method": true, "net_moment_μB_per_formula_unit": 5.58, "formation_energy_with_spin_orbit_eV_per_atom": -0.035, "band_gap_with_spin_orbit_eV": 0.0, "states_at_fermi_level_with_spin_orbit_per_eV_per_atom": 1.1, "dimensions_of_bonding": 3, "is_polar": false, "nearest_neighbours_Å": {"Ni–Ni": 2.52, "Ni–Pt": 2.52}, "neighbours": {"Ni1": "12 Ni at 2.52 Å [cuboctahedron]", "Ni2": "10 Ni at 2.52 Å and 2 Pt at 2.52 Å [cuboctahedron]", "Pt": "12 Ni at 2.52 Å [cuboctahedron]"}, "lowest_mixture_of_other_formulas": [{"formula": "Ni3Pt", "space_group": "Pm-3m", "share_of_atoms": 0.5, "formation_energy_eV_per_atom": -0.09, "structure_is_from": "the Materials Project"}, {"formula": "Ni", "share_of_atoms": 0.5}], "energy_above_that_mixture_meV_per_atom": 10}, "structure": {"cell": {"a": 7.119}, "sites": [["Ni", "4a", 0, 0, 0], ["Ni", "24d", 0, 0.25, 0.25], ["Pt", "4b", 0.5, 0.5, 0.5]], "relaxed_in": "r²SCAN", "before_relaxation": {"source": "a calculated one from the Alexandria database", "space_group": "Fm-3m", "cell": {"a": 7.197}, "sites": [["Ni", "4a", 0, 0, 0], ["Ni", "24d", 0, 0.25, 0.25], ["Pt", "4b", 0.5, 0.5, 0.5]]}}, "notes_on_the_results": {"notes": ["The relaxed crystal is itself among the listed phases, one from Alexandria."]}, "run_times": {"relaxation_and_ground_state": ["The learned potential PET-OMat, first guess at the structure, which DFT may not use (8 atoms): 8 s on 4 vCPUs (AMD EPYC).", "r²SCAN single point, 9 runs: from 7 s (8 atoms, 8×8×8 k-mesh, light settings) to 1.8 min (16 atoms, 500 k-points, spin-polarised) on 4 vCPUs, summing to 4.6 min.", "r²SCAN relaxation, 3 runs (spin-polarised): from 11 s (8 atoms, 432 k-points, 5 steps) to 3.6 min (16 atoms, 500 k-points, 6 steps) on 4 vCPUs, summing to 5.0 min.", "r²SCAN single point, 3 runs (8 atoms, 8×8×8 k-mesh, spin-polarised, light settings): 32 to 54 s each on 4 vCPUs (Intel Xeon), summing to 2.2 min.", "r²SCAN single point (8 atoms, 8×8×8 k-mesh, spin-polarised, light settings): 31 s on one H100 GPU.", "r²SCAN single point (16 atoms, 256 k-points, spin-polarised, light settings): 92 s on 16 vCPUs (AMD EPYC).", "r²SCAN single point, with its SCF unconverged (16 atoms, 256 k-points, spin-polarised, light settings): 3.0 min on 4 vCPUs (AMD EPYC 9R45).", "r²SCAN single point with band energies (8 atoms, 1,024 k-points, bands at 96 k-points, spin-polarised): 3 s on one H100 GPU.", "r²SCAN single point with density of states (8 atoms, 6×6×6 k-mesh, 12×12×12 k-mesh for the density of states, spin-polarised): 14 s on 4 vCPUs (Intel Xeon 6975P-C).", "r²SCAN+SOC single point with density of states (8 atoms, 6×6×6 k-mesh, 12×12×12 k-mesh for the density of states): 5.0 min on 4 vCPUs (Intel Xeon 6975P-C).", "Together these used 1.8 vCPU-hours and 34 s of an H100."]}}